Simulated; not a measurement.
{"formula": "Ga2VBr8", "space_group": "C2/m", "property": "band gap", "method": {"name": "HSE06, without phonons or spin–orbit coupling", "program": "dft", "known_error": "In our tests on 44 magnetic insulators of 3d metals, HSE06 missed the measured gap, mostly an edge of absorption, by 0.7 eV on average, and was usually too wide."}, "notes": ["Whether the gap is direct is judged in the zone of the magnetic cell, which is twice as large as the crystal's primitive cell and folds its bands.", "Excitations within a partly filled d shell can absorb light far below this gap.", "The remaining notes are on the crystal's structure and ground state.", "r²SCAN+U+rVV10 can choose the wrong magnetic order, or give one to a crystal that really has none."], "caution": "The crystal's structure or ground state is in some doubt; see the notes after the results.", "structure": {"cell": {"a": 13.264, "b": 7.996, "c": 6.276, "beta": 93.39}, "sites": [["Ga", "4i", 0.1759, 0, 0.6195], ["V", "2a", 0, 0, 0], ["Br", "4i", 0.1725, 0, 0.2434], ["Br", "4i", 0.3425, 0, 0.7354], ["Br", "8j", 0.0837, 0.226, 0.7578]], "relaxed_in": "r²SCAN+U+rVV10 (U = 1 eV on V)", "starting_structure": "a calculated one from the Open Quantum Materials Database"}, "values": {"band_gap_eV": 3.16, "gap_type": "indirect, but nearly direct", "least_direct_gap_eV": 3.18, "sizes_of_the_largest_moments_within_atomic_spheres_μB": {"V": 2.58}}, "ground_state": {"method": "r²SCAN+U+rVV10", "program": "dft", "energy_above_hull_meV_per_atom": 0, "band_gap_eV": 2.33, "magnetic_order": "antiferromagnetic"}, "notes_on_the_results": {"notes": ["The remaining notes are on the crystal's structure and ground state.", "The crystal's relaxation moved far from the starting structure."]}, "run_times": {"this_property": ["HSE06 single point with band energies (22 atoms, 16 k-points, bands at 4 k-points, spin-polarised): 68 s on 32 vCPUs (AMD EPYC)."]}}